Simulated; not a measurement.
{"material": "amorphous SiO₂/largely crystalline HfO₂ with an oxide layer of Li", "family": "dipole layers between amorphous silica and largely crystalline hafnia", "design": {"dopant": "Li", "codopant": null, "share": 50}, "added_cations_1e14_per_cm2": {"Li": 7.26}, "method": "Learned potentials made this structure. NEP89 quenched the two films, and PET-MAD relaxed them, and then, with every mass set to 25 u, melted the middle of the stack at 5000 K, held it at 3200 K for 4.5 ps, cooled it to 1400 K in 9 ps and then to 100 K, and relaxed it. r²SCAN at 500 eV (PAW, Γ point, dipole correction) then relaxed it for up to 12 steps, towards 0.12 eV/Å. Atoms tagged 0 stayed where the potentials put them, and those tagged 2 moved as one body. The undoped stacks' and crystalline oxides' values were calculated beforehand in the DFT code, with the same PAW files. A threshold shift is the vacuum step of a blank, which is the same stack with a layer of HfO₂, less this stack's.", "check_against_measurements": "This method missed its check: for six elements, differences between mean shifts were 0.32 V off, where 0.25 was allowed and predicting no change gives 0.44. That supports a large change's direction, and not its size. The other quantities are unchecked. No measured shift was compared for Li.", "limits": "There is no silicon channel, gate metal or fixed charge, and the layer was put at the interface by hand. The potentials have no explicit long-range electrostatics. PET-MAD's energies favour large dipoles more than r²SCAN's do, so it probably exaggerates differences between layers. The slab's free faces can set its gap. The melt's height is fixed by an assumed volume for each oxide, which the added thickness mostly repeats.", "note": "This is one small glass. Its step scatters from glass to glass by 0.6 to 1.2 V, depending on the layer, so only the mean of many is a prediction. A state's shares are as the DFT code divides it among the atoms, and another division would give other shares.", "zero_of_the_shifts": "The blank only adds HfO₂ to HfO₂, which should shift nothing, yet its vacuum step lies 0.26 ± 0.05 V from that of the stack with no layer, for an unknown cause. So the zero of these shifts is unsure by about that much, and those from the blank were mostly more negative than the measured ones.", "threshold_shift_of_all_cells_V": {"mean": -0.852, "standard_error": 0.079, "cells": 126, "mean_from_the_stack_with_no_layer": -0.586}, "r2SCAN": {"vacuum_step_hafnia_less_silica_eV": -1.61, "slab_gap_eV": 3.26, "highest_filled_state_shares": {"Si": 0.04, "O": 0.94, "Hf": 0.0, "Li": 0.02}, "lowest_empty_state_shares": {"Si": 0.0, "O": 0.47, "Hf": 0.52, "Li": 0.01}, "threshold_shift_V": 0.45, "largest_force_left_eV_per_angstrom": 0.108, "dopants": {"Li": {"effective_coordination_number": 3.04, "oxygen_bond_angstrom": 1.93, "share_of_its_oxygens_on_Si": 0.7, "share_of_its_oxygens_on_Hf": 0.57}}, "Si_O_Si_bridges": 41, "oxygens_on_one_Si": 16, "O_O_bonds": 0}, "structure_from_the_learned_potentials": {"cell_angstrom": [10.5, 10.5, 28.0], "elements": "Si Si O O Si O Si O Si Si O O O O O O Si O O Si O O Si O O O O O Si O O O O Si O O Si Si O O Si O Si Si O O Si Si O O O O O O Si O O O O O O O Si O O Si O Si Si O O Si O O O O O O Hf O Hf O O O Hf O O O O O O O Hf O O Hf O O O Hf O Hf Hf Hf Hf O Hf O Hf Hf O Hf O O O O O Hf O O Hf Hf O O Hf Hf O O O O O O O O O Hf Hf O O O Hf O Hf Hf O Li O O Li Li O Li Li Li Li Li", "tags": "010100001110000111011110010011111110011000011100010101100011100111101110222111122111211111221222111121221221211221212112212121111211122211211112111111111111", "positions_angstrom": [[4.026, 0.804, 6.274], [7.376, 4.158, 13.29], [7.85, 9.579, 5.428], [7.57, 6.143, 10.643], [6.425, 9.243, 6.185], [7.815, 1.216, 8.641], [9.622, 6.257, 6.103], [5.628, 2.714, 8.921], [2.002, 9.758, 11.381], [10.306, 8.684, 15.38], [8.652, 4.148, 12.078], [0.784, 2.546, 5.583], [5.471, 4.987, 5.634], [0.204, 5.222, 5.402], [9.85, 6.064, 7.721], [3.166, 8.838, 12.13], [7.004, 2.206, 9.602], [0.001, 0.854, 10.022], [6.724, 6.075, 7.695], [3.649, 7.343, 12.611], [9.925, 4.729, 9.805], [10.456, 6.316, 12.176], [8.501, 4.718, 10.599], [9.876, 7.841, 5.756], [8.093, 5.905, 5.593], [1.824, 0.598, 12.246], [2.8, 4.302, 5.522], [1.184, 4.244, 7.595], [6.859, 6.852, 12.057], [4.017, 4.019, 10.449], [1.439, 6.03, 9.652], [2.722, 2.233, 9.059], [2.607, 6.416, 11.796], [4.028, 3.238, 9.016], [5.198, 6.933, 12.146], [3.598, 0.368, 7.807], [8.024, 10.09, 8.551], [1.222, 5.799, 11.287], [3.49, 6.957, 14.194], [4.524, 2.376, 6.118], [1.084, 0.961, 5.886], [5.212, 10.276, 5.801], [9.383, 9.387, 5.997], [6.188, 1.55, 12.501], [6.087, 4.369, 12.035], [4.661, 2.181, 12.349], [1.238, 4.073, 5.983], [2.177, 0.593, 8.596], [4.113, 4.438, 7.774], [3.559, 4.33, 13.094], [6.049, 7.687, 5.787], [2.432, 10.09, 9.823], [2.629, 0.649, 5.405], [6.722, 1.424, 10.96], [4.601, 3.784, 11.956], [6.734, 9.429, 7.787], [9.28, 9.691, 7.602], [1.032, 0.646, 7.474], [7.679, 3.677, 9.655], [7.649, 6.023, 13.257], [0.536, 9.023, 11.178], [10.432, 10.447, 5.304], [4.257, 4.004, 6.217], [6.11, 0.157, 13.252], [3.119, 6.509, 18.104], [9.833, 10.118, 10.776], [8.521, 9.436, 9.938], [0.467, 5.274, 8.615], [1.93, 4.061, 13.271], [3.366, 4.724, 16.108], [9.183, 0.01, 12.207], [6.55, 6.152, 6.1], [5.593, 9.832, 21.884], [8.058, 8.413, 20.541], [3.043, 9.956, 21.997], [0.919, 9.854, 15.274], [8.127, 6.687, 18.676], [0.317, 1.353, 19.994], [2.419, 10.291, 16.632], [0.066, 9.983, 22.04], [9.894, 1.409, 21.687], [0.571, 7.26, 15.11], [0.332, 8.169, 19.966], [2.853, 8.33, 16.495], [9.661, 4.746, 21.554], [7.035, 9.439, 15.655], [0.367, 2.12, 16.628], [9.6, 8.601, 16.839], [5.677, 4.063, 17.549], [0.251, 4.993, 19.784], [3.154, 6.613, 21.925], [8.082, 4.561, 20.37], [6.568, 0.408, 16.872], [0.658, 3.072, 21.834], [8.527, 6.438, 22.015], [6.814, 10.017, 20.314], [3.097, 1.5, 15.913], [1.332, 4.168, 11.752], [5.346, 5.226, 19.837], [2.271, 6.465, 15.871], [5.622, 1.357, 20.078], [4.415, 8.168, 17.927], [4.297, 8.295, 21.435], [1.987, 3.068, 20.308], [7.049, 4.321, 16.238], [2.81, 8.322, 20.021], [1.699, 10.019, 20.391], [9.107, 0.549, 14.637], [4.349, 1.109, 21.688], [9.577, 5.344, 17.933], [6.186, 4.522, 14.514], [9.72, 8.088, 21.592], [0.467, 6.498, 21.896], [5.398, 8.25, 19.756], [2.888, 4.86, 20.08], [6.91, 2.235, 15.992], [5.875, 1.799, 22.696], [1.994, 3.08, 16.14], [8.491, 0.882, 17.388], [8.745, 3.018, 22.396], [7.023, 6.387, 20.497], [7.635, 7.888, 16.996], [8.133, 0.928, 20.966], [8.423, 6.126, 16.201], [4.417, 4.996, 21.589], [7.889, 9.753, 13.53], [4.504, 10.122, 17.331], [1.21, 5.089, 14.309], [8.736, 3.725, 17.37], [3.574, 3.073, 21.758], [8.708, 4.101, 14.568], [7.354, 8.344, 12.21], [0.79, 5.409, 16.987], [5.646, 6.825, 21.872], [2.827, 1.204, 20.166], [1.781, 6.523, 20.327], [3.973, 4.679, 18.172], [6.996, 9.493, 18.305], [6.106, 4.352, 22.376], [2.549, 3.22, 18.221], [9.669, 6.043, 14.008], [1.761, 2.67, 14.038], [9.0, 2.047, 15.828], [6.935, 2.866, 21.456], [9.149, 8.232, 14.281], [1.046, 2.024, 11.011], [1.419, 10.143, 18.323], [7.198, 2.488, 13.304], [4.525, 5.273, 14.487], [3.056, 1.343, 13.422], [5.744, 7.136, 16.986], [0.236, 0.501, 13.45], [10.242, 1.166, 18.19], [10.423, 8.991, 18.344], [6.243, 4.719, 8.709], [7.537, 7.132, 8.93]]}, "structure_after_r2SCAN": {"cell_angstrom": [10.5, 10.5, 28.0], "elements": "Si Si O O Si O Si O Si Si O O O O O O Si O O Si O O Si O O O O O Si O O O O Si O O Si Si O O Si O Si Si O O Si Si O O O O O O Si O O O O O O O Si O O Si O Si Si O O Si O O O O O O Hf O Hf O O O Hf O O O O O O O Hf O O Hf O O O Hf O Hf Hf Hf Hf O Hf O Hf Hf O Hf O O O O O Hf O O Hf Hf O O Hf Hf O O O O O O O O O Hf Hf O O O Hf O Hf Hf O Li O O Li Li O Li Li Li Li Li", "tags": "010100001110000111011110010011111110011000011100010101100011100111101110222111122111211111221222111121221221211221212112212121111211122211211112111111111111", "positions_angstrom": [[4.026, 0.804, 6.274], [7.573, 4.246, 13.234], [7.85, 9.579, 5.428], [7.767, 6.213, 10.591], [6.425, 9.243, 6.185], [7.815, 1.216, 8.641], [9.622, 6.257, 6.103], [5.628, 2.714, 8.921], [2.196, 9.794, 11.312], [10.709, 8.848, 15.24], [8.754, 4.135, 11.986], [0.784, 2.546, 5.583], [5.471, 4.987, 5.634], [0.204, 5.222, 5.402], [9.85, 6.064, 7.721], [3.362, 8.906, 12.089], [7.029, 2.253, 9.57], [0.373, 0.822, 9.852], [6.724, 6.075, 7.695], [3.904, 7.419, 12.488], [9.99, 4.638, 9.759], [10.699, 6.383, 12.174], [8.572, 4.72, 10.531], [9.876, 7.841, 5.756], [8.093, 5.905, 5.593], [2.057, 0.675, 12.122], [2.8, 4.302, 5.522], [1.184, 4.244, 7.595], [7.128, 6.979, 11.998], [4.11, 4.038, 10.454], [1.46, 6.066, 9.611], [2.745, 2.247, 9.106], [2.869, 6.487, 11.648], [4.048, 3.246, 9.022], [5.469, 7.085, 12.033], [3.598, 0.368, 7.807], [8.024, 10.09, 8.551], [1.437, 5.883, 11.252], [3.771, 7.014, 14.063], [4.524, 2.376, 6.118], [1.084, 0.961, 5.886], [5.212, 10.276, 5.801], [9.383, 9.387, 5.997], [6.355, 1.628, 12.509], [6.211, 4.459, 12.03], [4.82, 2.242, 12.375], [1.238, 4.073, 5.983], [2.177, 0.593, 8.596], [4.113, 4.438, 7.774], [3.72, 4.402, 13.089], [6.049, 7.687, 5.787], [2.611, 10.022, 9.754], [2.629, 0.649, 5.405], [6.841, 1.516, 10.962], [4.745, 3.837, 11.944], [6.734, 9.429, 7.787], [9.28, 9.691, 7.602], [1.032, 0.646, 7.474], [7.675, 3.742, 9.584], [7.907, 6.109, 13.176], [0.699, 9.081, 11.172], [10.432, 10.447, 5.304], [4.257, 4.004, 6.217], [6.37, 0.22, 13.238], [3.604, 6.69, 18.058], [10.056, 10.196, 10.677], [8.676, 9.545, 9.929], [0.467, 5.274, 8.615], [2.093, 4.116, 13.244], [3.687, 4.883, 16.034], [9.431, 0.249, 12.07], [6.55, 6.152, 6.1], [6.081, 9.982, 21.771], [8.547, 8.563, 20.428], [3.531, 10.105, 21.884], [1.344, 10.001, 15.164], [8.548, 6.861, 18.552], [0.807, 1.496, 19.885], [2.874, 10.399, 16.492], [0.554, 10.133, 21.927], [10.383, 1.559, 21.574], [0.958, 7.428, 14.907], [0.816, 8.304, 19.858], [3.33, 8.46, 16.364], [10.15, 4.896, 21.442], [7.429, 9.636, 15.571], [0.814, 2.263, 16.58], [10.048, 8.773, 16.724], [6.078, 4.181, 17.468], [0.724, 5.112, 19.692], [3.642, 6.763, 21.812], [8.571, 4.711, 20.258], [6.977, 0.595, 16.808], [1.146, 3.222, 21.721], [9.016, 6.588, 21.902], [7.302, 10.167, 20.201], [3.555, 1.604, 15.732], [1.518, 4.257, 11.726], [5.834, 5.371, 19.733], [2.614, 6.644, 15.782], [6.111, 1.506, 19.966], [4.89, 8.311, 17.831], [4.786, 8.445, 21.323], [2.476, 3.218, 20.195], [7.456, 4.487, 16.164], [3.299, 8.472, 19.908], [2.187, 10.168, 20.278], [9.48, 0.713, 14.548], [4.838, 1.259, 21.575], [9.98, 5.524, 17.926], [6.472, 4.661, 14.507], [10.208, 8.238, 21.479], [0.956, 6.648, 21.783], [5.886, 8.388, 19.65], [3.376, 5.01, 19.968], [7.34, 2.401, 15.957], [6.364, 1.949, 22.583], [2.445, 3.148, 16.02], [8.924, 1.042, 17.316], [9.233, 3.168, 22.283], [7.512, 6.537, 20.385], [8.079, 8.088, 16.839], [8.622, 1.078, 20.853], [8.846, 6.292, 16.062], [4.905, 5.146, 21.477], [8.218, 9.93, 13.445], [4.94, 10.27, 17.241], [1.42, 5.102, 14.361], [9.202, 3.915, 17.246], [4.062, 3.223, 21.646], [8.985, 4.198, 14.475], [7.669, 8.452, 12.197], [1.159, 5.903, 17.055], [6.134, 6.975, 21.759], [3.316, 1.354, 20.054], [2.269, 6.672, 20.214], [4.389, 4.838, 18.051], [7.444, 9.637, 18.193], [6.594, 4.501, 22.263], [2.976, 3.359, 18.107], [9.92, 6.167, 14.015], [1.953, 2.692, 13.959], [9.434, 2.204, 15.771], [7.423, 3.016, 21.344], [9.471, 8.414, 14.224], [1.389, 2.099, 10.814], [1.916, 10.264, 18.204], [7.337, 2.586, 13.312], [4.801, 5.366, 14.398], [3.269, 1.381, 13.321], [6.205, 7.278, 16.872], [0.53, 0.784, 13.318], [10.699, 1.245, 18.091], [11.03, 8.997, 18.175], [6.168, 4.763, 8.716], [7.734, 7.049, 8.827]]}, "run_times": ["melt and quench of 2 cells with the learned potential PET-MAD, 64 runs (156 atoms): 1,979 to 5,468 s each on 4 vCPUs (AMD EPYC, Intel Xeon).", "r²SCAN relaxation, 126 runs (156 atoms): 79 to 797 s each on 16 vCPUs (AMD EPYC, Intel Xeon).", "HSE06 single point, 4 runs (156 atoms): 360 to 636 s each on 16 vCPUs (AMD EPYC, Intel Xeon)."]}